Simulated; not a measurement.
{"formula": "MnAg2Au", "space_group": "Pmm2", "property": "relaxed structure and formation energy", "method": {"name": "r²SCAN", "program": "dft", "known_error": "On magnetic metals in our tests, it missed measured formation enthalpies by 0.08 eV per atom and volumes by 2% on average. Its competing phases and elements may have used any of our builds. Put on one zero, their energies agreed within 0.13 meV per atom in nine of ten, but about one magnetic run in fifty ended in another state."}, "notes": ["A learned potential took the relaxation's first steps, and DFT finished it. No distortion of lower symmetry was looked for, except any that an order of spins or orbitals brings, so the crystal may be unstable against one.", "The values with spin–orbit coupling rest on a further run, with no atom moved and the spins started along c. All the others leave it out.", "The hull is built from a list of measured and predicted phases of these elements, in the same method. Most of those were relaxed by a learned potential and then loosely by DFT, which in a few left the potential's cell as it was.", "In our tests the cohesive energies of 22 transition metals missed by 0.4 eV per atom on average, and a compound carries its elements' errors in proportion.", "The states at the Fermi level are averaged over about 0.1 eV.", "A label such as Ag1 counts that element's sites, in the structure's order.", "The formation energy is relative to antiferromagnetic δ-Mn (lower in r²SCAN than its usual form), fcc Ag and fcc Au.", "Our list of phases has no other structure of this formula, so none was compared.", "r²SCAN can give a metal moments that are too large, or that the real one lacks, and can choose the wrong order."], "values": {"formation_energy_eV_per_atom": -0.091, "energy_above_hull_meV_per_atom": 82, "cohesive_energy_eV_per_atom": 3.19, "band_gap_eV": 0.0, "states_at_fermi_level_per_eV_per_atom": 0.34, "unenhanced_sommerfeld_coefficient_mJ_per_K2_per_mol_of_atoms": 0.81, "density_g_per_cm3": 11.41, "volume_Å3_per_atom": 17.02, "magnetic_order": "antiferromagnetic", "kind_of_order_is_decided_in_this_method": true, "net_moment_μB_per_formula_unit": 0.0, "formation_energy_with_spin_orbit_eV_per_atom": -0.095, "band_gap_with_spin_orbit_eV": 0.0, "states_at_fermi_level_with_spin_orbit_per_eV_per_atom": 0.34, "dimensions_of_bonding": 3, "is_polar": true, "nearest_neighbours_Å": {"Mn–Au": 2.74, "Ag–Ag": 2.82}, "neighbours": {"Mn": "4 Au at 2.74 Å, 6 Ag (4 at 2.84, 1 at 2.99 and 1 at 3.07 Å) and 2 Mn at 3.14 Å", "Ag1": "6 Ag (4 at 2.82 and 2 at 3.14 Å), 4 Au at 2.88 Å and 2 Mn at 2.99 and 3.07 Å", "Ag2": "6 Ag (4 at 2.82 and 2 at 3.14 Å), 4 Mn at 2.84 Å and 2 Au at 2.91 and 3.15 Å", "Au": "4 Mn at 2.74 Å, 6 Ag (4 at 2.88, 1 at 2.91 and 1 at 3.15 Å) and 2 Au at 3.14 Å"}, "lowest_mixture_of_other_formulas": [{"formula": "MnAu", "space_group": "P4/mmm", "share_of_atoms": 0.5, "formation_energy_eV_per_atom": -0.345, "structure_is_from": "the Materials Project"}, {"formula": "Ag", "share_of_atoms": 0.5}], "energy_above_that_mixture_meV_per_atom": 82}, "structure": {"cell": {"a": 3.143, "b": 3.57, "c": 6.066}, "sites": [["Mn", "1a", 0, 0, 0], ["Ag", "1a", 0, 0, 0.4933], ["Ag", "1d", 0.5, 0.5, 0.7445], ["Au", "1d", 0.5, 0.5, 0.2249]], "relaxed_in": "r²SCAN", "before_relaxation": {"source": "a calculated one from the Alexandria database", "space_group": "Pmm2", "cell": {"a": 3.133, "b": 3.516, "c": 6.29}, "sites": [["Mn", "1a", 0, 0, 0], ["Ag", "1a", 0, 0, 0.4934], ["Ag", "1d", 0.5, 0.5, 0.7511], ["Au", "1d", 0.5, 0.5, 0.2246]]}}, "run_times": {"relaxation_and_ground_state": ["The learned potential PET-OMat, first guess at the structure, which DFT may not use (4 atoms): 12 s on 4 vCPUs (AMD EPYC).", "r²SCAN single point, 14 runs (spin-polarised): from 15 s (4 atoms, 144 k-points) to 43 s (8 atoms, 224 k-points, light settings) on 4 vCPUs (Intel Xeon), summing to 6.0 min.", "r²SCAN single point, 2 runs (16 atoms, 112 k-points, spin-polarised, light settings): 16 to 30 s each on 16 vCPUs (Intel Xeon).", "r²SCAN relaxation, 5 runs (spin-polarised): from 23 s (4 atoms, 540 k-points, 4 steps) to 2.0 min (8 atoms, 1,560 k-points, 11 steps) on 16 vCPUs (Intel Xeon), summing to 4.6 min.", "r²SCAN single point with band energies (8 atoms, 1,560 k-points, bands at 307 k-points, spin-polarised): 35 s on 16 vCPUs (AMD EPYC).", "r²SCAN single point with density of states (8 atoms, 144 k-points, 1,152-point k-mesh for the density of states, spin-polarised): 21 s on 16 vCPUs (Intel Xeon).", "r²SCAN+SOC single point with density of states (8 atoms, 144 k-points, 1,152-point k-mesh for the density of states): 50 s on 16 vCPUs (Intel Xeon).", "Together these used 2.3 vCPU-hours."]}}